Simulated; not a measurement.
{"material": "amorphous SiO₂/largely crystalline HfO₂ with an oxide layer of 50% Al and 50% Ti, at 3.6×10¹⁴ cations/cm²", "family": "thinner and thicker dipole layers between amorphous silica and largely crystalline hafnia", "design": {"dopant": "Al", "codopant": "Ti", "share": 50, "cations": 4}, "added_cations_1e14_per_cm2": {"Al": 1.81, "Ti": 1.81}, "method": "Learned potentials made this structure. NEP89 quenched the two films, and PET-MAD relaxed them, and then, with every mass set to 25 u, melted the middle of the stack at 5000 K, held it at 3200 K for 4.5 ps, cooled it to 1400 K in 9 ps and then to 100 K, and relaxed it. r²SCAN at 500 eV (PAW, Γ point, dipole correction) then relaxed it for up to 12 steps, towards 0.12 eV/Å. Atoms tagged 0 stayed where the potentials put them, and those tagged 2 moved as one body. The undoped stacks' and crystalline oxides' values were calculated beforehand in the DFT code, with the same PAW files. A threshold shift is the vacuum step of a blank, which is the same stack with a layer of HfO₂, less this stack's. The blank's layer has as many cations as this one. What HSE06 adds to the blank is taken from a blank with eight. No cell was tested for whether bonds still join the silica to the hafnia.", "check_against_measurements": "At this dose the method failed its check. With La, Al and Y, mean shifts from the blank were 0.165 V off, where predicting no shift gives 0.166, though the three came out in the measured order. From the stack with no layer, which wasn't the check's zero, they were 0.05 V off. The measured values were interpolated or scaled from other doses, and the other elements and quantities are unchecked at this one. Measured with Al alone, in other stacks: +40 mV for each 10¹⁴/cm² (Suarez-Segovia et al., IEEE Electron Device Letters), and +0.12 V for 0.56 nm of its oxide (Zheng et al., IEEE Transactions on Electron Devices, 2022). Measured with Ti alone, in other stacks: about +0.25 V for 1 nm of its oxide (Maeng et al., Applied Physics Letters 96, 082905, 2010).", "limits": "There is no silicon channel, gate metal or fixed charge, and the layer was put at the interface by hand. The potentials have no explicit long-range electrostatics. PET-MAD's energies favour large dipoles more than r²SCAN's do, so it probably exaggerates differences between layers. The slab's free faces can set its gap. The melt's height is fixed by an assumed volume for each oxide, which the added thickness mostly repeats.", "note": "This is one small glass. Its step scatters from glass to glass by 0.6 to 1.2 V, depending on the layer, so only the mean of many is a prediction. A state's shares are as the DFT code divides it among the atoms, and another division would give other shares.", "zero_of_the_shifts": "The blank only adds HfO₂ to HfO₂, which should shift nothing, yet its vacuum step lies 0.21 ± 0.05 V from that of the stack with no layer, for an unknown cause. So the zero of these shifts is unsure by about that much, and those from the blank were mostly more negative than the measured ones.", "threshold_shift_of_all_cells_V": {"mean": 0.027, "standard_error": 0.071, "cells": 127, "mean_from_the_stack_with_no_layer": 0.244}, "r2SCAN": {"vacuum_step_hafnia_less_silica_eV": -2.786, "slab_gap_eV": 2.904, "highest_filled_state_shares": {"Si": 0.03, "O": 0.96, "Hf": 0.01, "Ti": 0.0, "Al": 0.0}, "lowest_empty_state_shares": {"Si": 0.02, "O": 0.21, "Hf": 0.02, "Ti": 0.74, "Al": 0.0}, "threshold_shift_V": 1.2, "largest_force_left_eV_per_angstrom": 0.119, "dopants": {"Al": {"effective_coordination_number": 4.27, "oxygen_bond_angstrom": 1.797, "share_of_its_oxygens_on_Si": 0.25, "share_of_its_oxygens_on_Hf": 0.88}, "Ti": {"effective_coordination_number": 4.45, "oxygen_bond_angstrom": 1.881, "share_of_its_oxygens_on_Si": 0.5, "share_of_its_oxygens_on_Hf": 0.7}}, "Si_O_Si_bridges": 41, "oxygens_on_one_Si": 14, "O_O_bonds": 0}, "structure_from_the_learned_potentials": {"cell_angstrom": [10.5, 10.5, 27.0], "elements": "Si Si Si Si O Si O O O O O O O O Si O Si O O O O Si Si O Si O Si Si O Si O Si O O Si O O Si Si O Si O O O Si O Si O O O O O O O O Si O O O Si O O O O O O Si O O O Si O O O O Hf Hf Hf O O Hf O Hf O Hf O O Hf O O Hf Hf O O Hf Hf O O Hf Hf O O O O Hf O O Hf O Hf O O Hf O O O O O O O Hf O O O O Hf Hf O O O O O Hf Hf O O O O O O O O Hf Hf Ti O Al Ti O O O O Al O O", "tags": "10110101010010101001100110010000001010010001110011011111001011010101111012222222211112211112212111111122111221212121221211121121221112221212222211111111111", "positions_angstrom": [[6.209, 9.087, 13.093], [0.029, 0.477, 6.104], [2.641, 7.922, 11.353], [1.349, 1.074, 9.804], [0.359, 4.674, 5.464], [9.063, 2.344, 10.898], [9.82, 3.483, 7.487], [8.216, 1.014, 11.382], [0.684, 6.24, 7.674], [6.843, 9.1, 11.61], [0.181, 1.954, 5.452], [3.672, 9.9, 7.756], [10.164, 7.448, 9.983], [10.15, 7.222, 5.476], [4.47, 3.914, 9.384], [7.643, 7.976, 5.553], [10.308, 6.124, 9.045], [6.54, 6.491, 7.352], [8.519, 3.264, 5.184], [4.97, 10.485, 10.081], [1.219, 8.435, 11.896], [5.299, 6.483, 8.363], [2.772, 0.63, 7.154], [2.52, 6.382, 10.893], [8.141, 9.929, 11.064], [7.267, 3.893, 7.406], [9.726, 9.904, 8.625], [1.925, 4.908, 10.715], [4.418, 3.445, 7.855], [9.18, 8.419, 5.98], [9.658, 9.838, 5.304], [4.358, 3.107, 6.285], [4.987, 6.878, 5.273], [2.139, 1.494, 8.382], [7.56, 3.294, 13.281], [1.559, 10.446, 6.312], [2.753, 0.337, 16.238], [0.732, 6.16, 6.044], [6.57, 6.749, 5.763], [5.236, 8.011, 8.947], [3.713, 6.039, 5.936], [9.44, 8.628, 7.599], [3.912, 6.239, 7.54], [5.032, 2.826, 10.403], [4.292, 9.33, 9.193], [3.564, 2.391, 13.067], [8.556, 4.02, 8.361], [9.779, 0.637, 7.548], [3.044, 8.767, 10.065], [7.919, 2.23, 14.534], [2.232, 6.563, 5.543], [0.086, 1.989, 10.414], [5.347, 5.307, 9.474], [9.346, 9.21, 11.832], [8.348, 3.1, 9.66], [10.252, 7.911, 11.548], [7.074, 5.351, 5.113], [8.817, 5.601, 8.684], [5.205, 10.399, 13.177], [9.993, 3.36, 5.875], [0.474, 4.999, 10.01], [3.6, 7.984, 12.648], [3.708, 4.437, 5.588], [0.571, 10.13, 9.5], [3.584, 1.677, 6.196], [8.792, 3.297, 12.207], [7.146, 3.866, 5.781], [2.909, 4.13, 9.732], [1.811, 4.172, 12.132], [8.357, 9.848, 9.477], [2.787, 3.743, 13.365], [5.812, 2.971, 5.551], [10.27, 5.606, 15.972], [1.016, 6.723, 21.834], [8.02, 6.723, 21.827], [4.52, 0.104, 20.357], [6.269, 2.769, 21.457], [8.019, 0.106, 20.358], [6.269, 4.239, 20.064], [9.771, 6.768, 19.872], [9.768, 2.768, 21.464], [3.167, 3.441, 17.151], [4.593, 9.702, 16.654], [5.685, 3.393, 16.976], [1.124, 9.563, 16.416], [6.27, 6.767, 19.871], [9.77, 4.239, 20.073], [4.384, 1.345, 11.512], [2.506, 1.036, 10.907], [4.604, 5.695, 18.252], [8.391, 9.014, 15.78], [8.02, 5.354, 20.354], [8.015, 3.916, 21.884], [1.038, 8.012, 17.641], [1.019, 5.356, 20.36], [3.494, 6.862, 14.274], [1.769, 3.608, 14.634], [4.503, 8.24, 18.077], [1.395, 4.319, 16.382], [2.614, 1.656, 17.77], [0.766, 2.63, 17.3], [8.599, 8.123, 17.543], [2.766, 1.52, 19.874], [2.768, 9.492, 20.073], [9.616, 1.411, 17.764], [1.044, 0.238, 18.209], [5.897, 0.788, 15.977], [1.017, 0.106, 20.36], [6.271, 1.516, 19.874], [6.33, 7.02, 17.727], [2.765, 6.77, 19.876], [8.27, 2.759, 17.531], [4.519, 5.355, 20.356], [10.398, 8.482, 15.108], [4.521, 6.721, 21.83], [7.391, 9.829, 14.094], [9.768, 9.491, 20.068], [4.52, 3.914, 21.882], [4.491, 0.569, 18.185], [6.27, 9.488, 20.067], [6.515, 1.864, 17.726], [7.951, 0.3, 18.252], [7.953, 5.726, 18.201], [1.018, 1.474, 21.835], [1.555, 6.622, 14.165], [9.763, 6.546, 17.764], [2.769, 2.768, 21.46], [6.234, 2.358, 12.861], [8.018, 9.165, 21.885], [1.016, 9.166, 21.885], [3.114, 8.354, 15.906], [1.13, 5.522, 18.227], [2.85, 7.038, 17.774], [2.768, 8.018, 21.461], [4.52, 9.163, 21.884], [1.019, 3.916, 21.887], [6.373, 8.678, 16.447], [8.019, 1.473, 21.834], [8.274, 7.143, 14.952], [4.518, 1.472, 21.829], [2.769, 4.241, 20.071], [9.768, 1.519, 19.878], [6.269, 8.017, 21.457], [9.768, 8.017, 21.458], [10.287, 6.773, 14.369], [9.803, 6.751, 12.603], [6.8, 6.267, 14.525], [6.529, 1.082, 14.241], [9.802, 0.062, 16.222], [3.049, 5.72, 16.229], [5.728, 6.005, 15.978], [7.204, 4.778, 13.749], [4.534, 4.651, 16.777], [5.849, 7.63, 13.755], [3.816, 5.005, 13.702]]}, "structure_after_r2SCAN": {"cell_angstrom": [10.5, 10.5, 27.0], "elements": "Si Si Si Si O Si O O O O O O O O Si O Si O O O O Si Si O Si O Si Si O Si O Si O O Si O O Si Si O Si O O O Si O Si O O O O O O O O Si O O O Si O O O O O O Si O O O Si O O O O Hf Hf Hf O O Hf O Hf O Hf O O Hf O O Hf Hf O O Hf Hf O O Hf Hf O O O O Hf O O Hf O Hf O O Hf O O O O O O O Hf O O O O Hf Hf O O O O O Hf Hf O O O O O O O O Hf Hf Ti O Al Ti O O O O Al O O", "tags": "10110101010010101001100110010000001010010001110011011111001011010101111012222222211112211112212111111122111221212121221211121121221112221212222211111111111", "positions_angstrom": [[6.363, 9.241, 13.11], [0.029, 0.477, 6.104], [2.711, 7.965, 11.322], [1.367, 1.07, 9.791], [0.359, 4.674, 5.464], [9.155, 2.4, 10.878], [9.82, 3.483, 7.487], [8.356, 1.065, 11.444], [0.684, 6.24, 7.674], [6.907, 9.213, 11.604], [0.181, 1.954, 5.452], [3.672, 9.9, 7.756], [10.202, 7.466, 9.97], [10.15, 7.222, 5.476], [4.478, 3.924, 9.372], [7.643, 7.976, 5.553], [10.315, 6.121, 9.04], [6.54, 6.491, 7.352], [8.519, 3.264, 5.184], [4.989, 10.469, 10.083], [1.3, 8.499, 11.888], [5.299, 6.483, 8.363], [2.772, 0.63, 7.154], [2.566, 6.421, 10.912], [8.233, 9.992, 11.076], [7.267, 3.893, 7.406], [9.726, 9.904, 8.625], [1.961, 4.949, 10.712], [4.418, 3.445, 7.855], [9.18, 8.419, 5.98], [9.658, 9.838, 5.304], [4.358, 3.107, 6.285], [4.987, 6.878, 5.273], [2.139, 1.494, 8.382], [7.794, 3.479, 13.251], [1.559, 10.446, 6.312], [3.118, 0.539, 16.159], [0.732, 6.16, 6.044], [6.57, 6.749, 5.763], [5.247, 8.008, 8.956], [3.713, 6.039, 5.936], [9.44, 8.628, 7.599], [3.912, 6.239, 7.54], [5.029, 2.814, 10.387], [4.311, 9.33, 9.167], [3.715, 2.47, 13.035], [8.556, 4.02, 8.361], [9.779, 0.637, 7.548], [3.033, 8.787, 10.005], [8.201, 2.396, 14.473], [2.232, 6.563, 5.543], [0.156, 2.039, 10.376], [5.364, 5.306, 9.477], [9.406, 9.197, 11.829], [8.356, 3.09, 9.658], [10.347, 7.934, 11.519], [7.074, 5.351, 5.113], [8.817, 5.601, 8.684], [5.356, 10.533, 13.236], [9.993, 3.36, 5.875], [0.497, 5.028, 10.033], [3.746, 8.095, 12.558], [3.708, 4.437, 5.588], [0.564, 10.135, 9.516], [3.584, 1.677, 6.196], [8.98, 3.419, 12.143], [7.146, 3.866, 5.781], [2.923, 4.161, 9.724], [1.907, 4.225, 12.143], [8.372, 9.906, 9.49], [2.965, 3.844, 13.32], [5.812, 2.971, 5.551], [10.568, 5.775, 15.962], [1.417, 6.968, 21.764], [8.42, 6.968, 21.757], [4.92, 0.349, 20.286], [6.669, 3.014, 21.387], [8.42, 0.351, 20.288], [6.669, 4.484, 19.994], [10.172, 7.012, 19.801], [10.169, 3.013, 21.394], [3.537, 3.643, 17.078], [4.94, 9.902, 16.567], [6.043, 3.612, 17.027], [1.486, 9.755, 16.31], [6.671, 7.012, 19.801], [10.17, 4.484, 20.003], [4.381, 1.336, 11.466], [2.512, 1.019, 10.921], [4.957, 5.926, 18.207], [8.721, 9.225, 15.685], [8.42, 5.599, 20.284], [8.416, 4.161, 21.814], [1.388, 8.241, 17.57], [1.42, 5.601, 20.29], [3.769, 6.98, 14.189], [2.012, 3.729, 14.639], [4.874, 8.467, 18.004], [1.745, 4.529, 16.352], [3.006, 1.853, 17.691], [1.154, 2.858, 17.314], [8.856, 8.297, 17.454], [3.166, 1.764, 19.804], [3.168, 9.737, 20.003], [10.013, 1.613, 17.678], [1.437, 0.436, 18.127], [6.248, 1.006, 15.925], [1.418, 0.351, 20.29], [6.671, 1.761, 19.804], [6.743, 7.256, 17.656], [3.166, 7.015, 19.806], [8.661, 2.928, 17.356], [4.92, 5.6, 20.285], [10.697, 8.621, 15.085], [4.921, 6.966, 21.76], [7.612, 9.974, 14.026], [10.168, 9.736, 19.998], [4.92, 4.159, 21.812], [4.874, 0.773, 18.116], [6.67, 9.733, 19.997], [6.904, 2.063, 17.647], [8.355, 0.507, 18.199], [8.354, 5.93, 18.161], [1.419, 1.718, 21.765], [1.821, 6.757, 14.16], [10.134, 6.791, 17.701], [3.169, 3.013, 21.39], [6.441, 2.575, 12.877], [8.418, 9.41, 21.814], [1.416, 9.411, 21.815], [3.448, 8.529, 15.843], [1.518, 5.769, 18.166], [3.226, 7.259, 17.697], [3.168, 8.263, 21.391], [4.92, 9.408, 21.814], [1.42, 4.161, 21.817], [6.71, 8.895, 16.355], [8.42, 1.718, 21.763], [8.55, 7.351, 14.888], [4.919, 1.717, 21.759], [3.17, 4.486, 20.001], [10.169, 1.764, 19.807], [6.67, 8.262, 21.387], [10.168, 8.262, 21.387], [10.557, 6.9, 14.34], [10.002, 6.762, 12.603], [7.094, 6.455, 14.489], [6.802, 1.274, 14.164], [10.162, 0.25, 16.144], [3.418, 5.913, 16.168], [6.109, 6.178, 15.974], [7.474, 4.965, 13.724], [4.904, 4.863, 16.759], [6.024, 7.772, 13.765], [4.003, 5.118, 13.598]]}, "run_times": ["melt and quench of 2 cells with the learned potential PET-MAD, 64 runs (155 atoms): 1,878 to 4,129 s each on 4 vCPUs (AMD EPYC, Intel Xeon).", "r²SCAN relaxation, 128 runs (155 atoms): 105 to 705 s each on 16 vCPUs (AMD EPYC, Intel Xeon).", "HSE06 single point, 4 runs (155 atoms): 358 to 824 s each on 16 vCPUs (AMD EPYC, Intel Xeon)."]}